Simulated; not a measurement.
{"fragment": "P(CH3)3", "formula": "PC3H9", "face": "θ-CuAl₂(101)", "about": "Part of a network of reactions for the thermal atomic layer deposition of CuAl2 on itself. The slab was cut from the crystal at rev-vdW-DF2's lattice (a = 6.044, c = 4.870 Å), and is 6.3 Å thick, with its lowest 42% of atoms held and Al and Cu outermost. In rev-vdW-DF2 its surface energy is 20% above that of the lowest face that was tried, (001), at chemical potentials midway between those of the film's equilibria with its two neighbouring solids. In rev-vdW-DF2's tests of this slab with Cl, CO and an adatom, a finer k-mesh than the energies' moved an energy of adsorption by up to 0.03 eV (2.5%), a wider cell (where the site was the same) by 0.01 eV (1.1%), and more held layers by 0.11 eV (10.4%), where the percentages are of those energies' mean size. By rev-vdW-DF2's static energies this ending would take up more Al even at the film's Al-poor limit, so a lone fragment here binds to a face that would probably be partly covered. The film is taken to be this form of the crystal, though it may grow in another, or be amorphous.", "method": "Plane-wave PAW DFT. rev-vdW-DF2 made the structures and vibrations, from starts that learned potentials proposed, and r²SCAN+rVV10, optB88-vdW and RPBE are single points on those structures. optB88-vdW is close kin to rev-vdW-DF2, so their agreement shows little, and RPBE has no dispersion, so it binds large fragments too weakly. A star marks what is adsorbed. Each fragment is alone in its cell on a clean face, where a film that grows is crowded and rough. Energies are electronic, with no zero-point energy unless they say so. The slab is Al48Cu24, with its lowest 30 atoms held, in a cell of 1.41 nm² by 25 Å, with a dipole correction. Its k-mesh is 2×2 shifted for structures and 3×3 shifted for energies, which are extrapolated from a Gaussian smearing of 0.2 eV. Each energy had a search for lower electronic states. rev-vdW-DF2's also tested for a magnet, and the other methods have spin only where it found one. Free molecules and solids were relaxed in rev-vdW-DF2 too, in cells and meshes of their own, and each method has one cutoff for them and the slab. Atoms count as bonded within 1.22 times the sum of their covalent radii plus 0.1 Å, and hollows of different stacking aren't told apart. Wavenumbers are with the slab held still, so by the reduced mass the stretch of a bond to one of its atoms is too low, by up to about half where that atom is much the lighter.", "search": "The learned potential PET-MAD relaxed 112 starts, which were made by docking it at random sites. It then tried 64 changes to the lowest. Another learned potential relaxed 144 more starts. DFT relaxed 5 of the proposed structures.", "known_errors": ["Against 9 binding energies of H, O and small molecules on Ru, Rh and Ir, derived from measurements, the mean absolute error was 0.33 eV (29% of the mean size) in rev-vdW-DF2, 0.49 (43%) in r²SCAN+rVV10, 0.33 (29%) in optB88-vdW and 0.29 (25%) in RPBE. In rev-vdW-DF2, all of them were too strong. RPBE's error is mostly that of NH₃ and two alkanes, which it binds too weakly or not at all. In rev-vdW-DF2, 7 differences between them of over 0.2 eV (0.61 on average) were 25% off, and 100% had the right sign. So rev-vdW-DF2 missed our pass mark (0.2 eV and 25%, with differences under 50% off and 85% right in sign). Trends between faces are barely tested. No measured case had a halogen, a precursor or a large ligand, or was on Mo or a compound.", "A random 75 early fragments were searched again, about three times as hard and from another seed. In rev-vdW-DF2 that found a state over 0.1 eV lower (3% of a mean formation energy) in 6 of them, by at most 0.8 eV. The larger ones among them had had about 50 to 65 starts on PET-MAD, where later ones have 112."], "adsorption_energy_eV": {"reaction": "P(CH3)3(g) → P(CH3)3*", "rev-vdW-DF2": -1.22, "r²SCAN+rVV10": -1.46, "optB88-vdW": -1.22, "RPBE": -0.47, "range": "0.99 eV, 91% of their mean size (0.24 eV without RPBE)", "signs": "agree"}, "formation_energy_eV": {"reaction": "3 CH4(g) + PH3(g) → P(CH3)3* + 3 H2(g)", "rev-vdW-DF2": 0.13, "r²SCAN+rVV10": 0.04, "optB88-vdW": 0.12, "RPBE": 1.26, "range": "1.22 eV, 315% of their mean size (0.09 eV without RPBE)", "signs": "agree"}, "desorption": {"about": "Whole, by detailed balance with an ideal gas, assuming that every collision sticks with no barrier, on 15 sites a nm². It may react sooner. The adsorbate's atoms vibrate harmonically on a rigid slab, with imaginary modes and those under 50 cm⁻¹ raised to that, which understates the entropy of what is loosely bound.", "°C": [200, 300, 400], "rev-vdW-DF2_zero_point_change_on_adsorbing_eV": 0.04, "free_energy_of_adsorption_at_10_Pa_eV": {"rev-vdW-DF2": [0.03, 0.28, 0.52], "r²SCAN+rVV10": [-0.21, 0.04, 0.28], "optB88-vdW": [0.04, 0.28, 0.53], "RPBE": [0.79, 1.03, 1.27]}, "log10_rate_constant_per_s": {"rev-vdW-DF2": [4.3, 6.4, 7.8], "r²SCAN+rVV10": [1.7, 4.2, 6.0], "optB88-vdW": [4.4, 6.4, 7.8], "RPBE": [12.3, 13.0, 13.4], "range": [10.6, 8.8, 7.4], "range_without_RPBE": [2.7, 2.2, 1.8]}}, "in_rev-vdW-DF2": {"bonded": "P to 1 Cu", "bonds_to_the_slab_Å": {"P5–Cu(s)": [2.28]}, "own_bonds_Å": {"C1–P5": 1.83, "P5–C6": 1.84, "P5–C10": 1.84}, "bader_charge_e": 0.16, "bader_charges_e": {"C1": -0.53, "P5": 1.51, "C6": -0.53, "C10": -0.53}, "work_function_eV": {"clean": 4.6, "with_it": 3.76}, "d_band_centre_of_the_bonded_atoms_when_clean_eV": -3.3, "largest_move_of_a_slab_atom_Å": 0.29, "wavenumbers_cm-1": "30 41 54 141 148 165 191 206 217 243 263 318 640 700 711 770 825 826 927 929 933 1264 1268 1288 1390 1396 1399 1406 1408 1418 2928 2929 2935 3011 3015 3018 3019 3021 3027", "poses_and_their_eV_above_it_on_the_structures_mesh": [["P to 1 Cu", 0.0], ["P to 1 Al", 0.08]], "structure_Å": "C1 0.00 0.00 3.07; H2 -0.13 1.04 2.74; H3 1.04 -0.30 2.85; H4 -0.18 -0.07 4.15; P5 -1.15 -1.08 2.13; C6 -0.93 -2.71 2.96; H7 -1.63 -3.44 2.54; H8 -1.11 -2.61 4.04; H9 0.09 -3.08 2.79; C10 -2.80 -0.60 2.79; H11 -3.02 0.44 2.54; H12 -3.57 -1.24 2.33; H13 -2.82 -0.73 3.88; Cu(s) -0.73 -1.13 -0.11"}, "run_times": ["a search for a fragment's poses with the learned potential PET-MAD (85 atoms): 557 s on 16 vCPUs (Intel Xeon).", "relaxations with a learned potential, and not DFT (85 atoms): 14 s on one shared H100.", "rev-vdW-DF2 relaxation of a slab, 6 runs (72 to 85 atoms): 53 to 680 s each on 16 vCPUs (AMD EPYC, Intel Xeon).", "rev-vdW-DF2 single point on a slab, with a search for lower electronic states, 4 runs (72 to 85 atoms): 18 to 573 s each on 16 vCPUs (AMD EPYC, Intel Xeon).", "r²SCAN+rVV10 single point on a slab, with a search for lower electronic states, 2 runs (72 to 85 atoms): 322 to 328 s each on 16 vCPUs (Intel Xeon).", "optB88-vdW single point on a slab, with a search for lower electronic states, 2 runs (72 to 85 atoms): 32 to 73 s each on 16 vCPUs (Intel Xeon).", "RPBE single point on a slab, with a search for lower electronic states, 2 runs (72 to 85 atoms): 27 to 34 s each on 16 vCPUs (AMD EPYC).", "rev-vdW-DF2 force constants of an adsorbate by finite differences in the DFT code, 3 runs (85 atoms): 303 to 797 s each on 16 vCPUs (AMD EPYC, Intel Xeon)."]}